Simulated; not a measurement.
{"formula": "Rb2Au2P2S6", "space_group": "C2/m", "property": "electric field gradients and quadrupole couplings", "method": {"name": "r²SCAN+rVV10", "program": "dft", "known_error": "These runs use's own PAW data, which differ from the ground state's."}, "notes": ["The gradients are for atoms at rest. Vzz is the tensor's principal value of largest size. A coupling is the size of eQVzz/h, for the isotope's tabulated quadrupole moment Q (Stone, IAEA, INDC(NDS)-0833, 2021). A site's number counts its element's sites in the structure's order.", "Spin–orbit coupling is left out, which can move the gradients at and beside Au. In our tests it moved some heavy elements' by next to nothing, and Bi's in Bi₂Se₃ by over half.", "The remaining notes are on the crystal's structure and ground state.", "The gap in r²SCAN+rVV10 is typically 20 to 30% too narrow, by our tests."], "caution": "Some of these results are doubtful; see the notes after them.", "values": {"sites": {"Rb": {"Vzz_1e21_V_per_m2": -1.55, "asymmetry": 0.78, "isotope": "87Rb", "quadrupole_coupling_size_MHz": 5.0, "highest_NQR_line_MHz": 2.74}, "Au": {"Vzz_1e21_V_per_m2": -52.3, "asymmetry": 0.06, "Vzz_axis": "towards a neighbouring S", "isotope": "197Au", "quadrupole_coupling_size_MHz": 692, "highest_NQR_line_MHz": 346}, "P": {"Vzz_1e21_V_per_m2": -2.1, "asymmetry": 0.37}, "S1": {"Vzz_1e21_V_per_m2": 19.7, "asymmetry": 0.13, "isotope": "33S", "quadrupole_coupling_size_MHz": 33.0, "highest_NQR_line_MHz": 16.5}, "S2": {"Vzz_1e21_V_per_m2": 17.2, "asymmetry": 0.97, "isotope": "33S", "quadrupole_coupling_size_MHz": 28.8, "highest_NQR_line_MHz": 16.5}}}, "structure": {"cell": {"a": 12.083, "b": 6.899, "c": 7.879, "beta": 114.35}, "sites": [["Rb", "4i", 0.2042, 0, 0.7343], ["Au", "4g", 0, 0.244, 0], ["P", "4i", 0.4726, 0, 0.3446], ["S", "4i", 0.2937, 0, 0.2085], ["S", "8j", 0.0604, 0.2517, 0.3177]], "relaxed_in": "r²SCAN+rVV10", "starting_structure": "a calculated one from the Open Quantum Materials Database"}, "ground_state": {"method": "r²SCAN+rVV10", "program": "dft", "energy_above_hull_meV_per_atom": 0, "magnetic_order": "none"}, "notes_on_the_results": {"notes": ["By Löwdin's projections in the DFT code, Au's d orbitals hold 9.69 electrons, and dxy + dx²−y² − (dxz + dyz)/2 − dz² is +0.25, with z along the axis of Vzz. These counts move charge from anions to cations, so they compare only between sites with like neighbours, and to about 0.03 electron. A positive imbalance makes Vzz more positive, but uneven p orbitals, which aren't counted, often outweigh it.", "The gradient at Au is less sure than the known error says. Those of linear gold(I) were 11 to 38% too small, and those of square-planar gold(III) up to 1.9 mm/s off, most of all where the measured one is near zero.", "Where the asymmetry is near 1, Vzz's sign and axis say little."]}, "run_times": {"this_property": ["r²SCAN+rVV10 single point with electric field gradients (12 atoms, 144 k-points): 41 s on 4 vCPUs (Intel Xeon).", "r²SCAN+rVV10 single point (12 atoms, 144 k-points): 12 s on 16 vCPUs (AMD EPYC).", "Together these used 5.9 vCPU-minutes."]}}